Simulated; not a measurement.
{"formula": "Sc6RuIn5", "space_group": "Cmmm", "property": "relaxed structure and formation energy", "method": {"name": "r²SCAN", "program": "dft", "known_error": "On alloys and other crystals with few anions or none in our tests, it missed measured formation enthalpies by 0.05 eV per atom and volumes by 1.5% on average. Its competing phases and elements may have used any of our builds. Put on one zero, their energies agreed within 0.13 meV per atom in nine of ten, but about one magnetic run in fifty ended in another state."}, "notes": ["A learned potential took the relaxation's first steps, and DFT finished it. No distortion of lower symmetry was looked for, except any that an order of spins or orbitals brings, so the crystal may be unstable against one.", "The hull is built from a list of measured and predicted phases of these elements, in the same method. Most of those were relaxed by a learned potential and then loosely by DFT, which in a few left the potential's cell as it was.", "In our tests the cohesive energies of 22 transition metals missed by 0.4 eV per atom on average, and a compound carries its elements' errors in proportion.", "The states at the Fermi level are averaged over about 0.1 eV.", "A label such as Sc1 counts that element's sites, in the structure's order.", "The formation energy is relative to hcp Sc (ferromagnetic in r²SCAN, unlike the real metal; the moments lower that metal by about 40 meV per Sc atom), hcp Ru and tetragonal In.", "Our list of phases has no other structure of this formula, so none was compared."], "values": {"formation_energy_eV_per_atom": -0.539, "energy_above_hull_meV_per_atom": 50, "cohesive_energy_eV_per_atom": 4.08, "band_gap_eV": 0.0, "states_at_fermi_level_per_eV_per_atom": 0.43, "unenhanced_sommerfeld_coefficient_mJ_per_K2_per_mol_of_atoms": 1.02, "density_g_per_cm3": 6.18, "volume_Å3_per_atom": 21.14, "magnetic_order": "none", "dimensions_of_bonding": 3, "is_polar": false, "nearest_neighbours_Å": {"Sc–Ru": 2.84, "Sc–In": 2.94}, "neighbours": {"Sc1": "6 In (2 at 2.98, 2 at 3.06 and 2 at 3.13 Å), 2 Ru at 2.98 Å and 6 Sc (1 at 3.33, 4 at 3.39 and 1 at 3.61 Å)", "Sc2": "1 Ru at 2.84 Å, 7 In at 2.94 to 3.10 Å and 6 Sc at 3.31 to 3.71 Å", "Ru": "8 Sc (4 at 2.84 and 4 at 2.98 Å) [cube]", "In1": "8 Sc (4 at 2.94 and 4 at 3.06 Å), 2 Ru at 3.47 Å and 4 In at 3.56 Å", "In2": "8 Sc (6 at 2.98 and 2 at 3.08 Å) and 4 In (2 at 3.47 and 2 at 3.48 Å)", "In3": "8 Sc (4 at 3.08, 2 at 3.10 and 2 at 3.13 Å) and 6 In (2 at 3.35, 2 at 3.47 and 2 at 3.56 Å)"}, "lowest_mixture_of_other_formulas": [{"formula": "ScIn", "space_group": "P4/mmm", "share_of_atoms": 0.667, "formation_energy_eV_per_atom": -0.556, "structure_is_from": "the Materials Project"}, {"formula": "Sc2RuIn", "space_group": "P4/mmm", "share_of_atoms": 0.333, "formation_energy_eV_per_atom": -0.655}], "energy_above_that_mixture_meV_per_atom": 50}, "structure": {"cell": {"a": 4.952, "b": 14.773, "c": 6.936}, "sites": [["Sc", "4k", 0, 0, 0.2399], ["Sc", "8n", 0, 0.3434, 0.2385], ["Ru", "2b", 0.5, 0, 0], ["In", "2c", 0.5, 0, 0.5], ["In", "4i", 0, 0.1674, 0], ["In", "4j", 0, 0.1734, 0.5]], "relaxed_in": "r²SCAN", "before_relaxation": {"source": "a calculated one from the Alexandria database", "space_group": "Cmmm", "cell": {"a": 4.981, "b": 14.859, "c": 6.933}, "sites": [["Sc", "4k", 0, 0, 0.2384], ["Sc", "8n", 0, 0.344, 0.2379], ["Ru", "2b", 0.5, 0, 0], ["In", "2c", 0.5, 0, 0.5], ["In", "4i", 0, 0.1683, 0], ["In", "4j", 0, 0.1736, 0.5]]}}, "notes_on_the_results": {"notes": ["No lower state came from starting with parallel spins. The first, coarse run had moments, which died in the relaxation."]}, "run_times": {"relaxation_and_ground_state": ["The learned potential PET-MAD, first guess at the structure, which DFT may not use (12 atoms): 12 s on 4 vCPUs (AMD EPYC).", "r²SCAN single point, 4 runs (12 atoms): from 13 s (144 k-points, light settings) to 40 s (144 k-points, spin-polarised, light settings) on 4 vCPUs (AMD EPYC), summing to 1.7 min.", "r²SCAN single point (12 atoms, 360 k-points): 9 s on 16 vCPUs (AMD EPYC).", "r²SCAN relaxation, 2 runs (12 atoms, 144 k-points, spin-polarised, 6 steps): 38 to 39 s each on 16 vCPUs (AMD EPYC).", "r²SCAN single point with band energies (12 atoms, 200 k-points, bands at 190 k-points): 14 s on 16 vCPUs (AMD EPYC).", "Together these used 34 vCPU-minutes."]}}